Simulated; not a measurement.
{"formula": "HfNbNiSi2", "space_group": "C2/m", "property": "relaxed structure and formation energy", "method": {"name": "r²SCAN", "program": "dft", "known_error": "On alloys and other crystals with few anions or none in our tests, it missed measured formation enthalpies by 0.05 eV per atom and volumes by 1.5% on average. Its competing phases and elements may have used any of our builds. Put on one zero, their energies agreed within 0.13 meV per atom in nine of ten, but about one magnetic run in fifty ended in another state."}, "notes": ["A learned potential took the relaxation's first steps, and DFT finished it. No distortion of lower symmetry was looked for, except any that an order of spins or orbitals brings, so the crystal may be unstable against one.", "The values with spin–orbit coupling rest on a further run, with no atom moved. All the others leave it out.", "The hull is built from a list of measured and predicted phases of these elements, in the same method. Most of those were relaxed by a learned potential and then loosely by DFT, which in a few left the potential's cell as it was.", "In our tests the cohesive energies of 22 transition metals missed by 0.4 eV per atom on average, and a compound carries its elements' errors in proportion.", "The states at the Fermi level are averaged over about 0.1 eV.", "A label such as Si1 counts that element's sites, in the structure's order."], "values": {"formation_energy_eV_per_atom": -0.817, "energy_above_hull_meV_per_atom": 31, "cohesive_energy_eV_per_atom": 6.17, "band_gap_eV": 0.0, "states_at_fermi_level_per_eV_per_atom": 0.44, "unenhanced_sommerfeld_coefficient_mJ_per_K2_per_mol_of_atoms": 1.03, "density_g_per_cm3": 8.67, "volume_Å3_per_atom": 14.79, "magnetic_order": "none", "formation_energy_with_spin_orbit_eV_per_atom": -0.817, "band_gap_with_spin_orbit_eV": 0.0, "states_at_fermi_level_with_spin_orbit_per_eV_per_atom": 0.44, "dimensions_of_bonding": 3, "is_polar": false, "nearest_neighbours_Å": {"Ni–Si": 2.24, "Nb–Si": 2.62, "Hf–Si": 2.72}, "neighbours": {"Hf": "6 Si at 2.72 to 2.83 Å, 2 Ni at 2.87 Å, 4 Nb (2 at 3.19, 1 at 3.47 and 1 at 3.55 Å) and 5 Hf (2 at 3.24, 1 at 3.44 and 2 at 3.67 Å)", "Nb": "6 Si (2 at 2.62 and 4 at 2.71 Å), 4 Ni (2 at 2.80, 1 at 2.83 and 1 at 3.06 Å), 1 Nb at 3.15 Å and 4 Hf (2 at 3.19, 1 at 3.47 and 1 at 3.55 Å) [1 more Si at 3.31 Å]", "Ni": "4 Si (2 at 2.24, 1 at 2.31 and 1 at 2.32 Å), 4 Nb (2 at 2.80, 1 at 2.83 and 1 at 3.06 Å), 2 Hf at 2.87 Å and 2 Ni at 3.05 Å", "Si1": "3 Ni (2 at 2.24 and 1 at 2.32 Å), 1 Si at 2.45 Å, 4 Nb at 2.71 Å and 1 Hf at 2.72 Å", "Si2": "1 Ni at 2.31 Å, 1 Si at 2.40 Å, 2 Nb at 2.62 Å and 5 Hf (2 at 2.74, 1 at 2.76 and 2 at 2.83 Å)"}, "lowest_mixture_of_other_formulas": [{"formula": "Hf3Ni4Si4", "space_group": "Immm", "share_of_atoms": 0.44, "formation_energy_eV_per_atom": -0.873, "structure_is_by_analogy": true}, {"formula": "Hf2Nb3Si4", "space_group": "P2_1/c", "share_of_atoms": 0.36, "formation_energy_eV_per_atom": -0.863, "structure_is_from": "Alexandria"}, {"formula": "Nb2NiSi2", "space_group": "Immm", "share_of_atoms": 0.2, "formation_energy_eV_per_atom": -0.766, "structure_is_from": "Alexandria"}], "energy_above_that_mixture_meV_per_atom": 31}, "structure": {"cell": {"a": 9.836, "b": 3.671, "c": 9.252, "beta": 117.68}, "sites": [["Hf", "4i", 0.1969, 0, 0.1091], ["Nb", "4i", 0.0133, 0, 0.6763], ["Ni", "4i", 0.2859, 0, 0.6449], ["Si", "4i", 0.36, 0, 0.4407], ["Si", "4i", 0.4822, 0, 0.12]], "relaxed_in": "r²SCAN", "before_relaxation": {"source": "a calculated one from the Open Quantum Materials Database", "space_group": "C2/m", "cell": {"a": 9.865, "b": 3.691, "c": 9.281, "beta": 117.49}, "sites": [["Hf", "4i", 0.1971, 0, 0.109], ["Nb", "4i", 0.0139, 0, 0.6772], ["Ni", "4i", 0.286, 0, 0.6463], ["Si", "4i", 0.36, 0, 0.4408], ["Si", "4i", 0.4811, 0, 0.1191]]}}, "notes_on_the_results": {"notes": ["The formation energy is relative to hcp Hf, bcc Nb, ferromagnetic fcc Ni and diamond Si.", "Another structure of this formula, one from OQMD in space group C2/m too, lies 4 meV per atom below the crystal, which counts as a tie, and has nearly the same volume.", "No lower state came from starting with parallel or opposed spins."]}, "run_times": {"relaxation_and_ground_state": ["The learned potential PET-OMat, first guess at the structure, which DFT may not use (10 atoms): 11 s on 4 vCPUs (AMD EPYC).", "r²SCAN single point, 4 runs (10 atoms): from 17 s (240 k-points, light settings) to 23 s (72 k-points, spin-polarised) on 4 vCPUs (Intel Xeon), summing to 74 s.", "r²SCAN single point, 9 runs: from 10 s (10 atoms, 240 k-points, spin-polarised, light settings) to 34 s (20 atoms, 120 k-points, spin-polarised, light settings) on 16 vCPUs (Intel Xeon), summing to 3.0 min.", "r²SCAN relaxation (10 atoms, 288 k-points, 6 steps): 14 s on 16 vCPUs (Intel Xeon).", "r²SCAN single point with band energies (10 atoms, 384 k-points, bands at 432 k-points): 11 s on 16 vCPUs (Intel Xeon).", "r²SCAN single point with density of states (10 atoms, 144 k-points, 1,152-point k-mesh for the density of states): 10 s on 16 vCPUs (Intel Xeon).", "r²SCAN+SOC single point with density of states (10 atoms, 144 k-points, 1,152-point k-mesh for the density of states): 30 s on 16 vCPUs (Intel Xeon).", "Together these used 71 vCPU-minutes."]}}